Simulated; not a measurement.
{"formula": "Ca6SnO8", "space_group": "Fm-3m", "property": "point defect", "of": {"defect": "interstitial O"}, "method": {"name": "r²SCAN supercell at one k-point, searched from several starting structures in PBEsol, relaxed in VASP, given its energies by single points in our DFT code, corrected for its size, and set against HSE06's band edges", "program": "VASP 6.6.1 for the supercells' structures, with our DFT code for their energies, our DFT code for the band edges and the permittivity, and pydefect 0.10.1 for the correction", "known_error": "This sort of defect wasn't checked systematically, but donors' levels deeper than 0.1 eV were 0.4 eV from measured ones on average, and anion vacancies' 0.6 eV; formation energies were 0.5 eV off for Schottky and Frenkel pairs, nearly all in halides, and a like calculation of neutral oxygen vacancies was 0.8 eV off. All those tests but the oxygen vacancies' had VASP's energies for the supercells, and not our DFT code's. The cells weren't relaxed again in our DFT code, which would usually change the energies only slightly. A capture's relaxation and emission peak are more sensitive to that."}, "notes": ["The remaining notes are on the crystal's structure and ground state.", "The gap in r²SCAN is typically 20 to 30% too narrow, by our tests."], "caution": "Some of these results are doubtful; see the notes after them.", "values": {"host_band_gap_eV": 4.9, "stable_charges": [2, 1, 0, -1, -2], "transition_levels": [{"charges": "+2/+1", "above_valence_band_eV": 0.54, "below_conduction_band_eV": 4.37}, {"charges": "+1/0", "above_valence_band_eV": 1.09, "below_conduction_band_eV": 3.82}, {"charges": "0/-1", "above_valence_band_eV": 3.28, "below_conduction_band_eV": 1.62}, {"charges": "-1/-2", "above_valence_band_eV": 3.98, "below_conduction_band_eV": 0.93}], "formation_energy_with_fermi_level_at_valence_band_top_eV": {"+2": 0.41, "+1": 0.95, "0": 2.03, "-1": 5.32, "-2": 9.29}, "formation_energy_with_fermi_level_in_mid_gap_eV": 2.03, "growth_for_these_energies": {"favours_the_defect": "most", "chemical_potentials_from_elements_at_0_K_eV": {"O": -1.1}, "in_equilibrium_with": ["the phases into which the crystal would decompose, in its place", "O₂ gas at 1000 K and 1 bar"]}, "opposite_growth": {"chemical_potentials_from_elements_at_0_K_eV": {"O": -3.12}, "in_equilibrium_with": ["the phases into which the crystal would decompose, in its place", "elemental Sn", "solid CaO from the Materials Project", "solid Ca₂SnO₄ from the Materials Project"], "adds_to_formation_energy_eV": 2.02}, "unpaired_electrons": {"+2": 2, "+1": 1, "0": 0, "-1": 1, "-2": 0}, "capture_of_a_carrier": {"charge_before": -1, "captures": "hole", "zero_phonon_line_eV": 3.28, "relaxation_energy_eV": 2.24, "mean_phonon_energy_meV": 35, "huang_rhys_factor": 64.8, "classical_barrier_to_nonradiative_capture_eV": 0.12, "emission_peak_if_radiative_eV": 1.04, "emission_width_at_300_K_eV": 0.86}}, "structure": {"cell": {"a": 9.521}, "sites": [["Ca", "24d", 0, 0.25, 0.25], ["Sn", "4a", 0, 0, 0], ["O", "8c", 0.25, 0.25, 0.25], ["O", "24e", 0.2208, 0, 0]], "relaxed_in": "r²SCAN", "starting_structure": "a calculated one, made by putting other elements into a structure from the Materials Project or the Crystallography Open Database and relaxing it with the learned potential PET-OMat"}, "ground_state": {"method": "r²SCAN", "program": "our DFT code", "energy_above_hull_meV_per_atom": 14, "magnetic_order": "none"}, "notes_on_the_results": {"notes": ["Charges from +2 to −2 were calculated, in a supercell of 60 atoms whose images lie 9.5 Å apart. There, at one mean-value k-point, away from Γ, VASP relaxed 20 defect structures with PBEsol, and then, with r²SCAN, the best at each charge that the defect held. A relaxation stops, often at its first step in the second functional, once it is predicted to gain under 4 meV more in the first or 8 meV in the second, and that gain is counted. One that runs out of steps may have up to 50 meV left. The size correction (after Kumagai and Oba) uses a static permittivity of 11.1.", "Aligned by the mean electrostatic potential, HSE06's valence-band top lies 0.73 eV below r²SCAN's, and its conduction-band bottom 0.29 eV above r²SCAN's, whose gap is 3.89 eV with the supercell's settings. These values leave out spin–orbit coupling, which hardly changes the ground state's gap. Unless it is said below, a deep level stays put while those edges move, so its depth changes by that edge's shift.", "The formation energies and levels are from single points in our DFT code with r²SCAN, at the same k-point, on the structures that VASP relaxed: the perfect cell's and the defect's at charges of +2, +1, 0, −1 and −2. The elements' energies are our DFT code's too, as the chemical potentials are. The structures, the spins, the orbitals that decide which states count and the relaxation that follows a capture are VASP's. So are r²SCAN's own gap and band edges above, and the energy by which the perfect crystal traps a carrier, which therefore compares only roughly with the energies here.", "At a charge of −2, it has 3 Ca at 2.19 Å and 3 O at 2.48 Å. At a charge of −1, with one unpaired electron and 74% of the atoms' spin on one O, it has 2 O at 2.18 to 2.34 Å and 2 Ca at 2.23 to 2.56 Å. At a charge of 0, it has 1 O at 1.50 Å. At a charge of +1, with one unpaired electron and 76% of the atoms' spin on two O, it has 1 O at 1.40 Å. At a charge of +2, with two unpaired electrons and 69% of the atoms' spin on two O, it has 1 O at 1.30 Å.", "These energies put the crystal 14 meV per atom above its competing phases of other formulas, which is within the functional's error, so it is taken as level with them, which narrows the chemical potentials' range or fixes them. From its element at 0 K, whatever else that would form, it costs 1.10 eV less.", "At a charge of −1 the defect can capture a hole from the valence-band top, which frees 3.28 eV. The atoms then move, by 3.4 amu^½ Å in mass-weighted distance, and give 2.24 eV to phonons, so the emission peaks at 1.04 eV. Of that relaxation, 0.39 eV is the correction for the cell's size, mostly for the ions' polarisation beyond it. The motion and its forces are only those within the cell. By the forces that set off that motion, the phonons' mean energy is 35 meV, and so the Huang–Rhys factor is 65. That makes the band 0.66 eV wide at half its height in the cold, and 0.86 eV at 300 K. The two states' parabolas cross 0.12 eV up, which is the classical barrier to capture without light. Any error in HSE06's gap passes into these energies. Stiff modes rule the phonons' mean energy, so the Huang–Rhys factor is a lower bound. The hole is taken from its band's edge, though by this method it first traps itself in this crystal, by 0.58 eV, which would lower the zero-phonon line by as much. In our tests in GaN, this method's emission peaks were 0.15 to 0.9 eV too low.", "O₂ is taken as no richer than at 1000 K and 1 bar, and all else is at 0 K. With the Fermi level less than 0.26 eV below the conduction-band bottom its energy is below zero, so it would form until it had pushed the Fermi level back.", "The level (+2/+1) lies inside r²SCAN's own valence band, and would leave the gap if it moved with that edge to HSE06's. By this method, the last hole at a charge of +2 is bound hardly more deeply, if at all, than one that traps itself in the perfect crystal, which gains 0.58 eV with its self-interaction avoided. So it may belong or pass to the host, and that charge may not be stable. Each charge's spin was chosen at a k-point that splits degenerate levels, and in PBEsol unless another came close there, so a higher one may be the true one. Only its likeliest places were calculated, so a lower one may have been missed. Only the nearest neighbours are listed, so longer bonds may be left out. HSE06 often makes so wide a gap too narrow, by a few tenths of an eV or, in the widest, by over 2 eV, so levels may lie further from one edge or both than is given, and one just inside the true gap may be missed. The edges' error also passes into the formation energies of charged states, and of those with a shallow or localised carrier."]}, "run_times": {"this_property": ["Our DFT code, r²SCAN single point, 7 runs: from 5 s (15 atoms, 4×4×4 k-mesh) to 47 s (61 atoms, 1 k-point, spin-polarised, charged cell) on 4 vCPUs (Intel Xeon), summing to 3.5 min.", "Our DFT code, HSE06 single point with band energies (15 atoms, 3×3×3 k-mesh, bands at 1 k-point): 18 s on 16 vCPUs (AMD EPYC).", "Our DFT code, r²SCAN single point with band energies (15 atoms, 5×5×5 k-mesh, bands at 4 k-points): 10 s on 4 vCPUs (AMD EPYC).", "Our DFT code, r²SCAN DFPT Γ-point phonons, permittivity and Born charges with their ground state (15 atoms, 4×4×4 k-mesh, further k-points of its own for the field's response): 35 s on 16 vCPUs (Intel Xeon).", "pydefect, finite-size charge corrections, 18 runs: 2 to 4 s each on 4 vCPUs (AMD EPYC), summing to 52 s.", "Its runs, timed or not, include those on the perfect crystal, and any on an element, but not those behind its hull of competing phases."]}}